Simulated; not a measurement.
{"formula": "Ti2Ni2SnSb", "space_group": "R3m", "property": "Mössbauer parameters", "of": {"nucleus": "119Sn"}, "method": {"name": "r²SCAN", "program": "dft", "known_error": "In our tests its isomer shifts missed 27 measured ones by 0.12 mm/s on average, and its splittings were typically a quarter off, and too large for tin(II)."}, "notes": ["The parameters are for atoms at rest. Velocities are for the γ ray of 23.87 keV. The splitting has the sign of eQVzz, for the excited level's tabulated quadrupole moment Q of −132 mb (Stone, IAEA, INDC(NDS)-0833, 2021).", "The isomer shift is against CaSnO₃ or SnO₂, from the density at the nucleus by a straight line that is fitted to the measured shifts of 27 sites. How well it ranks similar crystals hasn't been tested.", "Spin–orbit coupling is left out, which can move the gradients at and beside Sn and Sb. In our tests it moved some heavy elements' by next to nothing, and Bi's in Bi₂Se₃ by over half."], "values": {"sites": {"Sn": {"isomer_shift_mm_per_s": 1.49, "quadrupole_splitting_mm_per_s": -0.05, "Vzz_1e21_V_per_m2": 0.62, "asymmetry": 0, "Vzz_axis": "along c (towards a neighbouring Ni)"}}}, "structure": {"cell": {"a": 4.177, "c": 20.449}, "sites": [["Ti", "3a", 0, 0, 0], ["Ti", "3a", 0, 0, 0.4969], ["Ni", "3a", 0, 0, 0.1243], ["Ni", "3a", 0, 0, 0.6223], ["Sn", "3a", 0, 0, 0.7484], ["Sb", "3a", 0, 0, 0.2483]], "relaxed_in": "r²SCAN", "starting_structure": "a calculated one, made by putting other elements into a structure from the Materials Project or the Crystallography Open Database and relaxing it with the learned potential PET-OMat"}, "ground_state": {"method": "r²SCAN", "program": "dft", "energy_above_hull_meV_per_atom": 13, "magnetic_order": "none"}, "notes_on_the_results": {"notes": ["By Löwdin's projections, Sn's valence shell holds 1.42 s and 3.37 p electrons, of which the p orbital along the axis of Vzz holds 1.13 electrons, and the two across it 1.12 each on average. These counts move charge from anions to cations, so they compare only between sites with like neighbours, and to about 0.03 electron. In our tests an imbalance of under 0.2 electron followed the gradient poorly. In a few test crystals an s electron was worth about +3.6 mm/s of shift, and a p electron −0.4."]}, "run_times": {"this_property": ["r²SCAN single point with electric field gradients (6 atoms, 4,000 k-points): 28 s on 16 vCPUs (AMD EPYC).", "r²SCAN single point with electric field gradients (6 atoms, 2,048 k-points): 54 s on 4 vCPUs (AMD EPYC).", "r²SCAN single point (6 atoms, 864 k-points): 25 s on 4 vCPUs (AMD EPYC).", "Together these used 13 vCPU-minutes."]}}